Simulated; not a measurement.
{"formula": "Sr2Rh3O8", "space_group": "C2/m", "property": "band gap and magnetic moments under pressure", "method": {"name": "r²SCAN, from cells of slightly less and more volume with the shape and atoms relaxed, at 0 K", "program": "dft", "known_error": "In our tests of r²SCAN on nine mostly stiff crystals without moments, the gap's dE/d ln V was on average 1.0 eV from the measured one and its dE/dP 7 meV per GPa, though a soft crystal's error per GPa can be many times that, and those tests say nothing of a magnet's slopes."}, "notes": ["The remaining notes are on the crystal's structure and ground state.", "r²SCAN can choose the wrong magnetic order, or give one to a crystal that really has none."], "caution": "Some of these results are doubtful; see the notes after them.", "structure": {"cell": {"a": 11.484, "b": 6.22, "c": 5.296, "beta": 110.14}, "sites": [["Sr", "4i", 0.2772, 0, 0.8293], ["Rh", "2a", 0, 0, 0], ["Rh", "4h", 0, 0.2552, 0.5], ["O", "4i", 0.0943, 0, 0.4068], ["O", "4i", 0.3995, 0, 0.5359], ["O", "8j", 0.0971, 0.2199, 0.8878]], "relaxed_in": "r²SCAN", "starting_structure": "a calculated one from the Alexandria database"}, "values": {"gap_slope_with_pressure_meV_per_GPa": -5.2, "gap_slope_with_log_volume_eV": 0.64, "least_direct_gap_slope_with_log_volume_eV": 0.29, "log_moment_slope_with_log_volume": 0.55, "hydrostatic_bulk_modulus_GPa": 123}, "ground_state": {"method": "r²SCAN", "program": "dft", "energy_above_hull_meV_per_atom": 0, "band_gap_eV": 0.31, "magnetic_order": "antiferromagnetic"}, "notes_on_the_results": {"notes": ["With 1% less and more volume (steps of 0.01 in ln V), and the shape and atoms relaxed, in the same magnetic order, the pressure changes by +1.25 and −1.21 GPa, which is a bulk modulus of 123 GPa. Each 1% of volume changes a by 0.51%, b by 0.29% and c by 0.21%, and the angles too.", "The r²SCAN gap changes by −6 meV when squeezed and by +7 meV when stretched, so dE/d ln V is 0.64 eV and dE/dP is −5.2 meV per GPa.", "The least direct gap changes by −3 meV when squeezed and by +3 meV when stretched, so its dE/d ln V is 0.29 eV and its dE/dP is −2.3 meV per GPa.", "The integral of the spin density's size, which is 0.21 μB per atom, changes by −0.56% when squeezed and by +0.55% when stretched, so d ln m/d ln V is 0.55.", "A slope of under 1 eV in the volume is within the method's error, so even its sign is unsure.", "The remaining notes are on the crystal's structure and ground state.", "In its magnetic order, a distortion strains the crystal by up to 0.7% and shifts atoms by up to 0.05 Å, which is averaged out in the structure that is given.", "Without a U, the gap in r²SCAN of a compound with moments on an open d shell can be several times too narrow.", "The ground state leaves out spin–orbit coupling, which is strong on Rh, and can change or remove the moments, and with them the order and any gap."]}, "run_times": {"this_property": ["r²SCAN relaxation in a fixed cell, 9 runs (26 atoms, 120 k-points, spin-polarised): from 28 s (1 step) to 86 s (6 steps) on 16 vCPUs (AMD EPYC), summing to 9.7 min.", "r²SCAN single point with band energies, 3 runs (26 atoms, 120 k-points, bands at 81 k-points, spin-polarised): 37 to 42 s each on 16 vCPUs (AMD EPYC), summing to 1.9 min.", "Together these used 3.1 vCPU-hours."]}}